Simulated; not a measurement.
{"formula": "K2GeTe3", "space_group": "P-1", "property": "relaxed structure and formation energy", "method": {"name": "r²SCAN+rVV10", "program": "dft"}, "notes": ["A learned potential took the relaxation's first steps, and DFT finished it. No distortion of lower symmetry was looked for, except any that an order of spins or orbitals brings, so the crystal may be unstable against one.", "The values with spin–orbit coupling rest on a further run, with no atom moved. All the others leave it out.", "The hull is built from a list of measured and predicted phases of these elements, in the same method. Most of those were relaxed by a learned potential and then loosely by DFT, which in a few left the potential's cell as it was.", "A label such as K1 counts that element's sites, in the structure's order.", "The formation energy is relative to bcc K, diamond Ge and trigonal Te.", "Without spin–orbit coupling, a narrow gap in r²SCAN+rVV10 of a compound of Sb, Te, Hg or Tl can be too wide as well as too narrow.", "With spin–orbit coupling a gap in r²SCAN+rVV10 is usually too narrow, so it needn't be nearer the real one than the gap without."], "structure": {"cell": {"a": 7.129, "b": 7.667, "c": 9.295, "alpha": 74.72, "beta": 75.84, "gamma": 67.72}, "sites": [["K", "2i", 0.1401, 0.2071, 0.0891], ["K", "2i", 0.363, 0.521, 0.3237], ["Ge", "2i", 0.3495, 0.0591, 0.6837], ["Te", "2i", 0.1522, 0.4067, 0.7063], ["Te", "2i", 0.272, 0.9615, 0.4518], ["Te", "2i", 0.3514, 0.7978, 0.9192]], "relaxed_in": "r²SCAN+rVV10", "before_relaxation": {"source": "a calculated one from the Open Quantum Materials Database", "space_group": "P-1", "cell": {"a": 7.261, "b": 7.992, "c": 9.441, "alpha": 75.21, "beta": 74.97, "gamma": 67.36}, "sites": [["K", "2i", 0.1257, 0.2005, 0.0948], ["K", "2i", 0.3602, 0.5199, 0.325], ["Ge", "2i", 0.356, 0.0579, 0.6837], ["Te", "2i", 0.1583, 0.3952, 0.7108], ["Te", "2i", 0.2707, 0.957, 0.4606], ["Te", "2i", 0.3644, 0.8045, 0.9155]]}}, "values": {"formation_energy_eV_per_atom": -0.736, "energy_above_hull_meV_per_atom": 22, "cohesive_energy_eV_per_atom": 2.97, "band_gap_eV": 1.1, "gap_is_direct": false, "least_direct_gap_eV": 1.2, "density_g_per_cm3": 3.96, "volume_Å3_per_atom": 37.29, "magnetic_order": "none", "formation_energy_with_spin_orbit_eV_per_atom": -0.734, "band_gap_with_spin_orbit_eV": 0.98, "least_direct_gap_with_spin_orbit_eV": 1.14, "dimensions_of_bonding": 3, "is_polar": false, "nearest_neighbours_Å": {"Ge–Te": 2.54, "K–Te": 3.48}, "neighbours": {"K1": "6 Te at 3.48 to 3.62 Å [KTe₆ octahedron, angles 74 to 108°]", "K2": "7 Te at 3.48 to 4.01 Å [1 more Te at 4.39 Å]", "Ge": "4 Te at 2.54 to 2.69 Å [GeTe₄ tetrahedron, angles 92 to 119°]", "Te1": "1 Ge at 2.54 Å and 5 K at 3.48 to 3.64 Å", "Te2": "2 Ge at 2.65 and 2.69 Å (88° apart) and 3 K (1 at 3.56, 1 at 3.65 and 1 at 4.01 Å)", "Te3": "1 Ge at 2.55 Å and 5 K at 3.48 to 3.80 Å"}, "shortest_distances_of_other_pairs_Å": {"Ge–Ge": 3.7, "K–Ge": 3.99}, "lowest_mixture_of_other_formulas": [{"formula": "K4Ge2Te5", "space_group": "P-1", "share_of_atoms": 0.733, "formation_energy_eV_per_atom": -0.818, "structure_is_by_analogy": true}, {"formula": "K2GeTe5", "space_group": "I4/mcm", "share_of_atoms": 0.267, "formation_energy_eV_per_atom": -0.584, "structure_is_by_analogy": true}], "energy_above_that_mixture_meV_per_atom": 20}, "notes_on_the_results": {"notes": ["Through its 4 Te, Ge shares an edge with 1 Ge. That count leaves out K.", "The crystal lies 22 meV per atom above another structure of this formula, one built by analogy with a form of K₂SnTe₃, in space group Cmce. That structure has a formation energy of −0.757 eV per atom and 34.2 Å³ per atom, and is listed with 24 atoms in its primitive cell. On its own mesh of k-points, that structure's gap is 0.9 eV in r²SCAN+rVV10 (a full calculation, which looks between those k-points, may find it up to 1 eV narrower, or closed).", "No moments survive from a start with parallel spins.", "The band gap is indirect, from a point near k = (0.1, 0, 0.25) to a point near k = (0.28, 0.49, −0.02). The least direct gap lies at a point near k = (0.3, 0.44, −0.2). Here k is in the reciprocal axes of the conventional cell."], "on_the_method": {"known_error": "On compounds with a large volume per atom in our tests, it missed measured formation enthalpies by 0.06 eV per atom and volumes by 1.7% on average. Its competing phases and elements may have used any of our builds. Put on one zero, their energies agreed within 0.13 meV per atom in nine of ten, but about one magnetic run in fifty ended in another state."}}, "run_times": {"relaxation_and_ground_state": ["The learned potential PET-MAD, first guess at the structure, which DFT may not use (12 atoms): 12 s on 4 vCPUs (Intel Xeon).", "r²SCAN+rVV10 single point (12 atoms, 24 k-points, spin-polarised): 7 s on 16 vCPUs (Intel Xeon).", "r²SCAN+rVV10 single point (12 atoms, 18 k-points): 8 s on 4 vCPUs (Intel Xeon).", "r²SCAN+rVV10 relaxation, 2 runs (12 atoms): 15 s (24 k-points, 10 steps) and 18 s (100 k-points, 2 steps) on 16 vCPUs (Intel Xeon).", "r²SCAN+rVV10 single point with band energies, 3 runs (12 atoms, 24 k-points): from 12 s (bands at 60 k-points) to 18 s (bands at 81 k-points) on 16 vCPUs (Intel Xeon), summing to 45 s.", "r²SCAN+rVV10+SOC single point with band energies, 2 runs (12 atoms, 18 k-points): 14 s (with a search for the band edges over many further k-points) and 18 s (bands at 15 k-points) on 16 vCPUs (Intel Xeon).", "Together these used 33 vCPU-minutes."]}}